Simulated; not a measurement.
{"formula": "Rb2NiSnF6", "space_group": "Fm-3m", "property": "effective masses", "method": {"name": "r²SCAN+U without spin–orbit coupling or phonons, as the bare bands' conductivity masses, averaged over each edge's carriers at 300 K", "program": "The DFT code and BoltzTraP2 26.3.1"}, "notes": ["The distance to the next band is the least at one k-point, among the states within 0.1 eV of the edge.", "The masses are averaged over magnetic domains.", "Spin–orbit coupling on its heavy atoms can change the masses markedly.", "The moments are held in their order, which a real crystal may have lost at 300 K. Another order, even of nearly the same energy, can halve or double a heavy mass.", "These masses can depend strongly on the U, and with the same U two codes differed by a quarter in one of our tests. Real carriers in such a crystal may hop as small polarons, which are left out.", "The remaining notes are on the crystal's structure and ground state.", "In our tests on five chlorides and bromides, the gap in r²SCAN with a U was up to 1.5 eV too narrow. We have tested no fluoride, whose gap may be several eV too narrow.", "r²SCAN+U can choose the wrong magnetic order, or give one to a crystal that really has none."], "caution": "Some of these results are doubtful; see the notes after them.", "structure": {"cell": {"a": 8.728}, "sites": [["Rb", "8c", 0.25, 0.25, 0.25], ["Ni", "4a", 0, 0, 0], ["Sn", "4b", 0.5, 0.5, 0.5], ["F", "24e", 0.2311, 0, 0]], "relaxed_in": "r²SCAN+U (U = 2.4 eV on Ni)", "starting_structure": "a calculated one from the Alexandria database"}, "values": {"electron_mass_mₑ": 4.1, "electron_density_of_states_mass_mₑ": 7.7, "effective_density_of_conduction_states_at_300_K_per_cm3": 5.4e+20, "distance_to_the_next_conduction_band_of_its_spin_eV": 0.0, "hole_mass_mₑ": 1.5, "hole_density_of_states_mass_mₑ": 2.9, "effective_density_of_valence_states_at_300_K_per_cm3": 1.2e+20, "distance_to_the_next_valence_band_of_its_spin_eV": 0.33}, "ground_state": {"method": "r²SCAN+U", "program": "dft", "energy_above_hull_meV_per_atom": 105, "magnetic_order": "antiferromagnetic"}, "notes_on_the_results": {"notes": ["The magnetic cell is twice as large as the crystal's primitive cell. That folds the bands, so the next band can be the same one, brought from another wavevector.", "The remaining notes are on the crystal's structure and ground state.", "The lowest calculated mixture of competing phases rests on the fitted energy of Ni, with which that metal's compounds are usually off by 0.1 eV for each of its atoms, and seldom by over 0.3. Alloys and other metal-rich compounds of Ni are left out in r²SCAN+U, and one of them might lower the mixture."], "on_the_method": {"known_error": "We have no test on magnets or on bands as narrow as its electrons', whose masses depend strongly on the functional and the U, and whose real carriers often hop as small polarons."}}, "run_times": {"this_property": ["r²SCAN+U single point with band energies, 6 runs (20 atoms, 108 k-points, spin-polarised): from 13 s (bands at 1 k-point) to 75 s (bands at 320 k-points) on 16 vCPUs, summing to 3.8 min.", "BoltzTraP2, band interpolation and Boltzmann transport (20 atoms, 8 bands, 350 irreducible k-points): 5 s on 4 vCPUs (AMD EPYC).", "Together these used 61 vCPU-minutes."]}}